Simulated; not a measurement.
{"formula": "GaAs", "space_group": "F-43m", "property": "the cohesive energy, and the share of it that comes from correlation", "method": {"name": "AFQMC on cohesion, starting from the crystal as relaxed in r²SCAN", "program": "Our DFT code; VASP 6.6.1", "as_run": ["Our DFT code calculated the energy by auxiliary-field quantum Monte Carlo (AFQMC) for the structure that r²SCAN relaxed, in a supercell of 8 atoms at one k-point, with a basis made from PBEsol's orbitals. VASP carried it to the infinite crystal by the random-phase approximation (RPA) on Hartree–Fock orbitals."], "by_quantity": ["cohesive energy: AFQMC"], "in_general": "Auxiliary-field quantum Monte Carlo (AFQMC), without a constraint, in a supercell of up to 168 electrons, carried to the infinite crystal by Hartree–Fock and the random-phase approximation (RPA). It leaves out vibrations and spin–orbit coupling. Our DFT code does the random walk, with harder atomic datasets than a ground state's, at their own cutoff. VASP gives Hartree–Fock and the RPA. Our own scripts choose the supercells, extrapolate in the basis and the k-mesh, and add the parts.", "caveats": ["The error is judged from tests against measurements, the walk's noise and the supercell's shape."]}, "notes": ["Our DFT code calculated the energy by auxiliary-field quantum Monte Carlo (AFQMC) for the structure that r²SCAN relaxed, in a supercell of 8 atoms at one k-point, with a basis made from PBEsol's orbitals. VASP carried it to the infinite crystal by the random-phase approximation (RPA) on Hartree–Fock orbitals.", "All of these leave out spin–orbit coupling, which lowers a free atom of Ga. That would make a measured cohesive energy lower by up to 0.04 eV per atom, which the error doesn't include.", "The error is judged from tests against measurements, the walk's noise and the supercell's shape. Much of it cancels between two forms of one formula, whose corrections have differed by about 0.02 eV per atom in our runs. The walk had 234 orbitals, and was carried to a complete basis by walking with more for each electron in a cell of 2 atoms."], "caution": "Some of these results are doubtful; see the notes after them.", "values": {"cohesive_energy_by_AFQMC_in_eV_per_atom": 3.4, "correction_by_AFQMC_to_the_cohesive_energy_in_eV_per_atom": 0.09, "share_of_the_cohesive_energy_that_comes_from_correlation_in_%": 49}, "structure": {"cell": {"a": 5.666}, "sites": [["Ga", "4a", 0, 0, 0], ["As", "4c", 0.25, 0.25, 0.25]], "relaxed_in": "r²SCAN", "starting_structure": "a measured one from the Crystallography Open Database"}, "notes_on_the_results": {"notes": ["Cohesive energy by AFQMC: 3.40 ± 0.10 eV per atom, from free atoms that are calculated in the same way, without zero-point motion.", "r²SCAN itself gives 3.31 eV per atom, so the correction by AFQMC is 0.09 ± 0.10.", "That correction is no more than its error, so it doesn't settle whether the two methods disagree.", "On the same structure, Hartree–Fock gives 1.74 eV per atom, and with the RPA's correlation on its orbitals it gives 3.00. The walk adds 0.40 to that, since the RPA overstates the free atoms' correlation more than the crystal's. So correlation gives 49 ± 1% of the cohesive energy."], "on_the_method": {"uncertainty_of_the_calculation": {"cohesive energy": "0.1 eV per atom"}}}, "run_times": {"this_calculation": ["Our DFT code, PBEsol ground state (2 atoms, 80 k-points): 2 s on 4 vCPUs (Intel Xeon).", "Our DFT code, free-projection AFQMC energy with its PBEsol orbitals (8 atoms, 1 k-point, 72 correlated electrons, 234 orbitals, statistical error of 1.1 meV per atom): 10 min on 32 vCPUs (Intel Xeon).", "Our DFT code, free-projection AFQMC energy with its PBEsol orbitals, 3 runs (2 atoms, 1 k-point, 18 correlated electrons): from 26 s (59 orbitals, statistical error of 1.6 meV per atom) to 4.1 min (207 orbitals, statistical error of 2.0 meV per atom) on 16 vCPUs (Intel Xeon), summing to 6.7 min."]}}